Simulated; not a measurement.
{"formula": "InCrO3", "space_group": "Pnma", "property": "vacancy", "of": {"defect": "In vacancy", "charge": 0}, "method": {"name": "r²SCAN+U (U = 1 eV on Cr) supercell, relaxed in a fixed cell", "program": "dft", "known_error": ""}, "notes": ["It is in an antiferromagnetic supercell of 80 atoms that repeats every 10.3 Å.", "In the compound the chemical potential of In is at most its element's, and wherever it is lower, the vacancy costs less by as much.", "Only the neutral defect was calculated, though in a crystal with a gap a charged one may cost less.", "The remaining notes are on the crystal's structure and ground state.", "In our tests on oxides, the gap in r²SCAN with a U missed measured ones by 0.5 eV on average, and was about as often too wide as too narrow.", "r²SCAN+U can choose the wrong magnetic order, or give one to a crystal that really has none."], "values": {"formation_energy_with_its_atom_put_in_its_element_eV": 5.91, "element_as": "tetragonal In (space group I4/mmm)", "change_of_net_moment_muB": null}, "structure": {"cell": {"a": 5.37, "b": 7.573, "c": 5.172}, "sites": [["In", "4c", 0.0612, 0.25, 0.4794], ["Cr", "4a", 0, 0, 0], ["O", "4c", 0.4415, 0.25, 0.6255], ["O", "8d", 0.1955, 0.5666, 0.6919]], "relaxed_in": "r²SCAN+U (U = 1 eV on Cr)", "starting_structure": "a calculated one from the Materials Project"}, "ground_state": {"method": "r²SCAN+U", "program": "dft", "energy_above_hull_meV_per_atom": 39, "magnetic_order": "antiferromagnetic"}, "notes_on_the_results": {"notes": ["Relaxing moves the nearest atoms: 6 O by 0.15 Å outwards on average.", "It has a net moment of 2.33 μB. This cell's electrons don't divide between the spins in whole numbers, as a lone defect's would, so its moment is unsure. The crystal's gap in r²SCAN+U is 1.99 eV, and the vacancy leaves 1.0 electrons in it, about 0.3 eV above the valence band, and 1.0 empty states in it, about 0.3 eV above the valence band, and 2.0 empty states in it, about 0.7 eV above the valence band.", "If In's charge in the crystal is +3, as was assumed, its vacancy leaves three holes. A U can hold them on single atoms, so relaxations were started with them on chosen atoms, and with none chosen. In the lowest, they go partly to 2 Cr at 3.1 Å from the empty site. The moment within those atoms' spheres is 1.7 μB, against 2.4 in the crystal. Of the four starts, three ended in that state. The start on 1 Cr at 3.0 Å, 1 Cr at 3.1 Å and 1 Cr at 3.3 Å ended with them partly on 1 Cr at 3.0 Å, 1 Cr at 3.1 Å and 1 Cr at 3.3 Å, 0.10 eV higher, and with a net moment of 1.2 μB in the cell against the lowest's 2.3. No start put a lone hole on a single anion. Other placements may be lower.", "A learned potential (PET-OMat) gave DFT its first guess, and found no other low minimum by pushing the atoms around this vacancy. Four further starting structures for DFT had a new bond between two of the vacancy's anions, or one anion moved into the empty site. Those gave no clearly lower form. Also relaxed: the same site from a starting structure with bonded anions, 0.09 eV higher (its largest move is O's 0.20 Å)."]}, "run_times": {"this_property": ["The learned potential PET-OMat, relaxations of a supercell with a vacancy (79 atoms, 1 defect position): 71 s on 16 vCPUs (AMD EPYC).", "r²SCAN+U relaxation in a fixed cell, 18 runs (8 k-points, spin-polarised): from 63 s (80 atoms, 5 steps) to 7.0 min (79 atoms, 25 steps) on 16 vCPUs, summing to 68 min.", "r²SCAN+U single point (20 atoms, 32 k-points, spin-polarised): 18 s on 4 vCPUs (AMD EPYC).", "r²SCAN+U single point, 3 runs (spin-polarised): from 15 s (20 atoms, 108 k-points) to 2.6 min (79 atoms, 3×3×3 k-mesh) on 16 vCPUs (AMD EPYC), summing to 5.1 min.", "Together these used 20 vCPU-hours.", "Its runs, timed or not, include those on the perfect crystal, but not any shared ones behind its element's energy."]}}